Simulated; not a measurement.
{"film": "amorphous InGaZnO₄", "defect": "one added H", "method": "Plane-wave PAW DFT in VASP 6.6.1, with the potentials In_d, Ga_d_GW, Zn, O and H, at 450 eV, in a periodic amorphous cell of about 72 metal atoms, made self-consistent at the one k-point (¼, ¼, ¼). Each run begins with a rough one in PBEsol, which in a charged cell gives a BRMIX warning, as it starts from neutral atoms. Every run is a single point at a structure that r²SCAN relaxed in our DFT code, in a cell that a learned potential had quenched. A defect's structure is a minimum from a search about one site. It needn't be the lowest there, nor its charge the stable one. The cell has one defect for about 100 O, and a uniform background cancels any charge. Its O are matched to the perfect film's by the least movement, which also names any vacant site, and a distance from the defect is from the nearest of that site and its H. r²SCAN and LAK are meta-GGAs, and HSE06 is a screened hybrid. A quadrupole coupling, as NMR sees it, is C_Q = eQV_zz/h, where V_zz is the largest principal value in size of the electric field gradient at the nucleus, with the atoms at rest and no spin. η is that tensor's asymmetry, from 0 to 1, and near 1 the sign of C_Q means little. Q is 2.85783 for ²H, −25.58 for ¹⁷O, 772 for ¹¹⁵In, 107 for ⁷¹Ga and 122 for ⁶⁷Zn, in mb (Pyykkö, Mol. Phys. 116, 1328, 2018), the last good to 8%. The cores are frozen, so their polarisation is left out. The atoms described are any H, any hydroxyl's O, the nearest metal to any H on metal and, where electrons are trapped, the nearby metal or pair of metals whose spheres gain most s electrons in r²SCAN. Beside an H, those must also match the metals that hold the electrons in our DFT code. If that leaves no O or no metal, the most changed one is added, which is that within 4 Å whose 1s level the defect moves most, up or down. In, Ga and Zn count as bonded to O within 2.65, 2.35 and 2.5 Å, and to H within 2.45, 2.2 and 2.25, and H to O within 1.3.", "film's_making": "The film is modelled by 8 cubic, periodic and stoichiometric cells of 168 atoms, with no surface and no hydrogen of their own. A learned potential cooled each from a melt, at 10 K/ps from 1,900 to 700 K, at no pressure. r²SCAN relaxed the cells to zero pressure, though a cube keeps a shear stress of about 1 GPa, and aged them: it put a vacancy (neutral, and +2) or a proton at each O, or a hydride beside each metal atom, relaxed, undid that and relaxed again, and kept any form that was over 0.04 eV lower with no O–O or metal–metal bond. A wider search can still find lower ones. A sputtered or ALD film isn't made so, and its structure may differ.", "known_errors": "Against PySCF's r²SCAN with all electrons in 11 small molecules, the gradients at In, Ga and Zn were on average 10 to 12% too small with the usual potentials, and 2 to 4% with semicore ones, which free the next s and p shells. With either they were about 4% too small at O, and 3% too large at H. In four cells of amorphous InGaZnO₄, semicore potentials raised In's by 10%, Ga's by 9% and Zn's by 4%. No value here is corrected for that. In five defects' cells with the usual potentials, a cutoff of 600 eV or four k-points moved an element's in r²SCAN by under 1% on average. No larger cell was tried, and no second code has repeated a film.", "lab_check": "Against seven measured couplings of Zn, Ga and O in crystalline oxides and hydroxides, r²SCAN's median miss was 20%, which misses our bar of 15%, LAK's 20% and HSE06's 18%. r²SCAN's were 20 to 26% too small at three Ga, 43% at the one Zn, and up to 17% too large at three O. With semicore potentials, which we tried afterwards, its median miss was 18%. We found none at In or H, or in a film.", "series": "Quadrupole couplings: added H atoms in amorphous InGaZnO₄", "cell": {"name": "cell 1, site 162", "atoms_with_no_defect": "In24 Ga24 Zn24 O96", "side_Å": 12.93, "film's_density_g/cm³": 5.84}, "charge": "+1", "hydrogen_is": "a hydroxyl", "atoms_within_4_Å_of_the_defect_or_described_below,_by_their_numbers_in_this_cell,_xyz_in_Å": "H 168: 0.00 0.00 0.00; O 93: -0.98 -0.10 -0.03; O 152: 1.66 0.00 -0.71; In 4: -0.98 1.53 -1.69; In 9: 2.34 0.61 1.18; In 16: -1.37 -2.30 0.42; Ga 36: -2.30 1.05 1.00; Ga 33: 1.73 -1.80 -1.20; O 79: -1.14 2.57 0.15; O 116: 1.42 -0.95 2.25; O 149: 0.69 -2.79 -0.08; O 162: 1.24 2.01 2.16; O 108: -3.01 -0.83 1.31; O 125: 0.77 2.13 -2.59; O 96: -1.47 0.19 -3.12; In 10: 2.60 1.33 -2.14; O 83: 1.18 -1.83 -2.94; Ga 24: 0.13 -1.21 3.51; O 84: -1.19 -2.31 2.70; O 158: -1.76 -2.88 -1.63; In 1: 0.50 3.61 1.13; O 134: 3.50 1.91 -0.10", "about_this_form": ["The perfect film here is a lower form of the cell, to which the search for this defect led."], "nuclei": [{"nucleus": "²H of atom 168", "is": "a hydroxyl's H", "neighbours_(and_how_many_O_each_metal_has)": "nearest O at 0.983 and 1.80 Å; its O has Ga at 2.02 Å (5 O), In at 2.28 Å (6 O), In at 2.33 Å (5 O)", "C_Q_MHz": {"r²SCAN": 0.24, "LAK": 0.239, "HSE06": 0.241}, "η": {"r²SCAN": 0.07, "LAK": 0.07, "HSE06": 0.07}}, {"nucleus": "¹⁷O of atom 93", "is": "a hydroxyl's O", "neighbours_(and_how_many_O_each_metal_has)": "Ga at 2.02 Å (5 O), In at 2.28 Å (6 O), In at 2.33 Å (5 O); H at 0.983 Å", "from_the_defect_Å": 0.98, "in_the_perfect_film": "Ga at 1.85 Å (4 O), In at 2.13 Å (5 O), In at 2.22 Å (6 O)", "moved_from_there_Å": 0.26, "in_the_perfect_film_in_r²SCAN": {"C_Q_MHz": 5.22, "η": 0.37}, "C_Q_MHz": {"r²SCAN": -5.03, "LAK": -5.24, "HSE06": -5.05}, "η": {"r²SCAN": 0.52, "LAK": 0.44, "HSE06": 0.58}}, {"nucleus": "⁷¹Ga of atom 36", "is": "the most changed metal within 4 Å", "neighbours": "O at 1.87, 1.88, 2.02, 2.03 and 2.09 Å; nearest metal In at 3.03 Å", "from_the_defect_Å": 2.71, "in_the_perfect_film": "O at 1.85, 1.86, 1.89 and 1.94 Å; nearest metal In at 3.01 Å", "moved_from_there_Å": 0.38, "in_the_perfect_film_in_r²SCAN": {"C_Q_MHz": 21.0, "η": 0.71}, "C_Q_MHz": {"r²SCAN": -10.8, "LAK": -11.0, "HSE06": -11.4}, "η": {"r²SCAN": 0.53, "LAK": 0.51, "HSE06": 0.5}}], "other_atoms_within_4_Å": {"columns": "the atom (and its neighbours), its distance from the defect in Å, C_Q in MHz in the perfect film in r²SCAN, the same here in r²SCAN, LAK and HSE06, and η here in r²SCAN", "rows": ["O 152 (In2Ga) 1.80 3.68 3.09 2.87 3.25 0.29", "In 4 (5 O) 2.48 359 -287 -286 -303 0.84", "In 9 (5 O) 2.69 199 163 160 173 0.47", "In 16 (6 O) 2.71 -92 103 100 108 0.86", "Ga 33 (4 O) 2.77 12.7 -11.5 -11.6 -12.2 0.87", "O 79 (In3Ga, was In3) 2.81 2.72 3.04 2.81 3.24 0.72", "O 116 (InGaZn) 2.82 4.32 4.36 4.10 4.55 0.74", "O 149 (InGaZn) 2.88 5.45 5.42 5.10 5.66 0.40", "O 162 (In2Zn) 3.20 6.12 6.14 5.61 6.40 0.17", "O 108 (In2GaZn) 3.39 1.77 1.62 1.59 1.69 0.82", "O 125 (In2Zn) 3.45 5.37 5.61 5.17 5.92 0.53", "O 96 (In3Zn) 3.45 -2.26 -3.03 -2.70 -3.24 0.82", "In 10 (5 O) 3.62 218 204 203 214 0.71", "O 83 (GaZn3) 3.65 -3.43 -3.61 -3.43 -3.75 0.93", "Ga 24 (4 O) 3.71 17.1 17.0 17.0 17.7 0.55", "O 84 (In2GaZn) 3.74 1.62 1.79 1.77 1.88 0.43", "O 158 (In3Zn) 3.75 -2.26 -2.07 -2.04 -2.15 0.58", "In 1 (5 O) 3.82 304 247 244 259 0.50", "O 134 (In2GaZn) 3.99 -2.53 -2.59 -2.50 -2.65 0.88"]}, "run_times": ["r²SCAN ground state, with core levels and field gradients, in VASP, 2 runs (168 to 169 atoms): 487 to 527 s each on 16 vCPUs (Intel Xeon).", "LAK ground state, with core levels and field gradients, in VASP (169 atoms): 885 s on 16 vCPUs (AMD EPYC).", "HSE06 ground state, with core levels and field gradients, in VASP (169 atoms): 3,443 s on 16 vCPUs (AMD EPYC)."]}